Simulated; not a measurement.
{"formula": "V5W3", "space_group": "Cmmm", "property": "plasma frequency and Fermi velocity", "method": {"name": "r²SCAN", "program": "The DFT code and BoltzTraP2 26.3.1", "known_error": "In our tests on 28 metals, its plasma frequencies missed the measured ones by 13% in the median and were mostly too high, most of all in the magnets Fe and FeSn, at 1.7 and 2.6 times the measured."}, "notes": ["BoltzTraP2 interpolated the bands from 756 irreducible k-points. The sums over the Fermi surface are at 300 K, without spin–orbit coupling. The plasma frequency is Drude's, unscreened. All electrons are taken to have one mean free path λ, which isn't calculated. Correlations that make electrons heavier are left out."], "values": {"plasma_frequency_eV": 6.81, "rms_fermi_velocity_1e5_m_per_s": 4.87, "resistivity_times_mean_free_path_1e-16_ohm_m2": 5.61, "lowest_plasma_frequency_eV": 6.67, "highest_plasma_frequency_eV": 6.88, "resistivity_times_mean_free_path_along_best_axis_1e-16_ohm_m2": 5.27, "resistivity_times_mean_free_path_along_worst_axis_1e-16_ohm_m2": 6.03}, "structure": {"cell": {"a": 8.464, "b": 8.798, "c": 3.062}, "sites": [["V", "2a", 0, 0, 0], ["V", "4e", 0.25, 0.25, 0], ["V", "4h", 0.2497, 0, 0.5], ["W", "2b", 0.5, 0, 0], ["W", "4j", 0, 0.2452, 0.5]], "relaxed_in": "r²SCAN", "starting_structure": "a calculated one from the Alexandria database"}, "ground_state": {"method": "r²SCAN", "program": "dft", "energy_above_hull_meV_per_atom": 12, "magnetic_order": "none"}, "notes_on_the_results": {"notes": ["The plasma frequency is 6.88 eV along b, 6.87 along c and 6.67 along a, with a root mean square of 6.81. On their own k-mesh, these sums have 1.06 states per eV and atom at the Fermi level.", "The resistivity times λ is 5.27 × 10⁻¹⁶ Ω m² along c, 5.57 along b and 6.03 along a, with a harmonic mean of 5.61."]}, "run_times": {"this_property": ["r²SCAN single point with band energies (8 atoms, 400 k-points, bands at 118 k-points): 14 s on 4 vCPUs (AMD EPYC).", "r²SCAN single point with band energies, 4 runs (8 atoms, 400 k-points): from 7 s (bands at 300 k-points) to 12 s (bands at 756 k-points) on 16 vCPUs (AMD EPYC), summing to 39 s.", "BoltzTraP2, band interpolation and Boltzmann transport, 3 runs (8 atoms, 10 bands): from 7 s (118 irreducible k-points) to 11 s (756 irreducible k-points) on 4 vCPUs (AMD EPYC), summing to 27 s.", "Together these used 13 vCPU-minutes."]}}